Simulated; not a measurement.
{"formula": "Zr2PdAl6", "space_group": "P-3m1", "property": "Bader charges", "method": {"name": "r²SCAN, with Bader's analysis of the density", "program": "our DFT code", "known_error": "In our tests on over 100 crystals, our DFT code's and VASP's mean charges of an element differed by 0.01 e in the median, and by about 0.3 e at most, in perchlorates, where our DFT code's match a calculation with all the electrons."}, "notes": ["A Bader charge is not an oxidation state: in a salt it's usually smaller, and in an alloy it also counts how the atoms share the space.", "Our own script averages the atoms' charges, and gives any maximum of the density on a bond between two like atoms of a non-metal or metalloid to those atoms.", "Electrons between the atoms, as in an electride, count as an atom's unless the density has a maximum there."], "structure": {"cell": {"a": 5.638, "c": 5.597}, "sites": [["Zr", "2d", "1/3", "2/3", 0.1313], ["Pd", "1a", 0, 0, 0], ["Al", "6i", 0.1768, 0.8232, 0.6811]], "relaxed_in": "r²SCAN", "starting_structure": "a calculated one from the Alexandria database"}, "values": {"mean_charges_e": {"Zr": 1.26, "Pd": -2.75, "Al": 0.04}, "mean_basin_volumes_Å3": {"Zr": 16.4, "Pd": 26.7, "Al": 15.8}}, "ground_state": {"method": "r²SCAN", "program": "our DFT code", "energy_above_hull_meV_per_atom": 85, "magnetic_order": "none"}, "run_times": {"this_property": ["Our DFT code, r²SCAN single point with Bader charges (9 atoms, 675 k-points): 23 s on 4 vCPUs (AMD EPYC)."]}}